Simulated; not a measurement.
{"formula": "BaCa4Se5", "space_group": "C2/m", "property": "spin–orbit splittings at the band edges", "method": {"name": "r²SCAN with spin–orbit coupling", "program": "dft", "known_error": "In our tests on 11 semiconductors with no atom heavier than tellurium, r²SCAN's split-off energies were typically 5% under the measured ones (in Carrier and Wei, arXiv:cond-mat/0403409), while its gaps are usually too narrow, and its spin splittings have had only one test against measurement (Sakano et al., arXiv:1205.3005)."}, "notes": ["The bands, and so the gap, were made self-consistent with spin–orbit coupling, with no atom moved.", "The crystal has an inversion, which with time reversal keeps every level twofold, so no band's spins are split.", "Coordinates of k are in the reciprocal axes of the conventional cell.", "The remaining notes are on the crystal's structure and ground state.", "The gap in r²SCAN+rVV10 is typically 20 to 30% too narrow, by our tests."], "structure": {"cell": {"a": 14.204, "b": 4.271, "c": 10.528, "beta": 119.5}, "sites": [["Ba", "2a", 0, 0, 0], ["Ca", "4i", 0.2003, 0, 0.7922], ["Ca", "4i", 0.4026, 0, 0.5984], ["Se", "2c", 0, 0, 0.5], ["Se", "4i", 0.2058, 0, 0.3143], ["Se", "4i", 0.3904, 0, 0.1106]], "relaxed_in": "r²SCAN+rVV10", "starting_structure": "a calculated one from the Alexandria database"}, "values": {"r²SCAN_gap_without_the_coupling_eV": 2.39, "r²SCAN_gap_with_the_coupling_eV": 2.26, "valence_top_at": "Γ", "conduction_bottom_at": "zone-boundary point k = (1, 0, 0)", "valence_split_off_energy_eV": 0.4, "valence_spin_splitting_meV": 0, "valence_spin_splitting_coefficient_α_eV_Å": 0, "conduction_spin_splitting_meV": 0, "conduction_spin_splitting_coefficient_α_eV_Å": 0}, "ground_state": {"method": "r²SCAN+rVV10", "program": "dft", "energy_above_hull_meV_per_atom": 38, "magnetic_order": "none"}, "notes_on_the_results": {"notes": ["Without the coupling, the valence edge at Γ has three levels within 19 meV. With it, the second pair of levels there lies 13 meV lower than the first, and the third 408 meV lower. That fits one threefold level which the crystal field has split, with a split-off energy of 402 meV, though the levels' orbitals weren't examined.", "Without the coupling, the conduction edge isn't a threefold level that lies clear of the other bands, so it gets no split-off energy."]}, "run_times": {"this_property": ["r²SCAN single point, 2 runs (10 atoms): 10 s (36 k-points) and 22 s (144 k-points) on 4 vCPUs (AMD EPYC).", "r²SCAN single point with band energies (10 atoms, 36 k-points, bands at 86 k-points): 16 s on 16 vCPUs (AMD EPYC).", "r²SCAN single point with band energies (10 atoms, 36 k-points, bands at 55 k-points): 27 s on 4 vCPUs (AMD EPYC).", "r²SCAN+SOC single point with band energies (10 atoms, 36 k-points, with a search for the band edges over many further k-points): 16 s on 16 vCPUs (AMD EPYC).", "Together these used 12 vCPU-minutes."]}}